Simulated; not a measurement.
{"formula": "Mg(OH)2", "space_group": "P-3m1", "property": "electronic permittivity and Born charges", "method": {"name": "HSE06 perturbation theory, with the ions held, on the structure from r²SCAN+rVV10", "program": "dft", "known_error": "In our tests of HSE06 on 19 crystals without moments, the electronic permittivity was typically 2% from the measured one, and at worst 35% too low, but no tested crystal was molecular or hydrogen-bonded."}, "notes": ["The indices and the reflectance, at normal incidence, hold well below the gap and above the vibrations, and the polarisability is by Clausius and Mossotti's relation. A single permittivity is a mean over directions, and the single index and the reflectance follow from the mean electronic permittivity. The principal indices are listed lowest first, and the birefringence is their spread.", "Tensors have x along a and y in the plane of a and b, and a Born tensor is that of the atom at its site's listed position, with a row for each direction of the field.", "The structure's stability wasn't tested in HSE06.", "The remaining notes are on the crystal's structure and ground state.", "The gap in r²SCAN+rVV10 is typically 20 to 30% too narrow, by our tests."], "caution": "The crystal's structure or ground state is in some doubt; see the notes after the results.", "values": {"electronic_permittivity": 2.47, "refractive_index": 1.57, "principal_refractive_indices": [1.569, 1.569, 1.577], "birefringence": 0.008, "reflectance_below_the_gap": 0.049, "electronic_polarisability_Å3_per_formula_unit": 3.08, "electronic_permittivity_tensor": [[2.46, 0, 0], [0, 2.46, 0], [0, 0, 2.49]], "born_charges_e": [{"site": "Mg", "mean": 2.04, "tensor": [[2.07, 0, 0], [0, 2.07, 0], [0, 0, 1.98]]}, {"site": "O", "mean": -1.42, "tensor": [[-1.47, 0, 0], [0, -1.47, 0], [0, 0, -1.34]]}, {"site": "H", "mean": 0.41, "tensor": [[0.43, 0, 0], [0, 0.43, 0], [0, 0, 0.35]]}]}, "measured": ["The measured refractive index is 1.581, for light polarised along c, on a powder (Swanson et al., NBS Circular 539, 1956).", "The measured refractive index is 1.561, for light polarised in the basal plane, on a powder (Swanson et al., NBS Circular 539, 1956).", "An index that is measured with visible or near-infrared light lies above its long-wavelength limit, and the more so the nearer the light is to the gap.", "Measured: electronic permittivity 2.5 (brucite, single crystal, along c, square of measured refractive index).", "Measured: refractive index 1.559 (brucite, at 589 nm).", "Measured: refractive index 1.58 (brucite, at 589 nm).", "Measured: size of the birefringence 0.02 (brucite, at 589 nm, uniaxial positive).", "Measured: size of the birefringence 0.021 (brucite).", "Measured: size of the birefringence 0.021 (brucite, single crystal, at 589 nm, maximum birefringence)."], "structure": {"cell": {"a": 3.134, "c": 4.612}, "sites": [["Mg", "1a", 0, 0, 0], ["O", "2d", "1/3", "2/3", 0.2249], ["H", "2d", "1/3", "2/3", 0.4333]], "relaxed_in": "r²SCAN+rVV10", "starting_structure": "a measured one from the Crystallography Open Database"}, "ground_state": {"method": "r²SCAN+rVV10", "program": "dft", "energy_above_hull_meV_per_atom": 0, "magnetic_order": "none"}, "notes_on_the_results": {"notes": ["The remaining notes are on the crystal's structure and ground state.", "Learned potentials relaxed some other structures of this formula and put them higher, and DFT didn't calculate them, so one may still be lower."]}, "run_times": {"this_property": ["HSE06 single point (5 atoms, 72 k-points): 3 s on 16 vCPUs (AMD EPYC).", "HSE06 DFPT permittivity and Born charges with their ground state (5 atoms, 72 k-points, further k-points of its own for the field's response): 6 s on 16 vCPUs (AMD EPYC).", "Together these used 2.4 vCPU-minutes."]}}